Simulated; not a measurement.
{"formula": "CsAuPuTe3", "space_group": "P2_1/m", "property": "Bader charges", "method": {"name": "r²SCAN+rVV10, with Bader's analysis of the density", "program": "our DFT code", "known_error": "In our tests on over 100 crystals, our DFT code's and VASP's mean charges of an element differed by 0.01 e in the median, and by about 0.3 e at most, in perchlorates, where our DFT code's match a calculation with all the electrons."}, "notes": ["Sites are numbered by element in the order of the structure's list, and are given only where an element's atoms differ by 0.05 e or more.", "A Bader charge is not an oxidation state: in a salt it's usually smaller, and in an alloy it also counts how the atoms share the space.", "Our own script averages the atoms' charges, and gives any maximum of the density on a bond between two like atoms of a non-metal or metalloid to those atoms.", "The values leave out spin–orbit coupling.", "The remaining notes are on the crystal's structure and ground state.", "A partly filled 5f shell has several states in r²SCAN, and a calculation can end in one that is up to 0.1 eV per atom above the lowest, with another gap and another ranking of the magnetic orders. An order of the 5f electrons can distort a crystal far more here than it really does: in our tests it strained a cubic one by 3.5%.", "Spin–orbit coupling, which is left out, splits the 5f bands of plutonium, and may change the band gap markedly.", "Without spin–orbit coupling, a narrow gap in r²SCAN+rVV10 of a compound of Sb, Te, Hg or Tl can be too wide as well as too narrow.", "r²SCAN+rVV10 can choose the wrong magnetic order, or give one to a crystal that really has none."], "caution": "The crystal's structure or ground state is in some doubt; see the notes after the results.", "values": {"mean_charges_e": {"Cs": 0.77, "Au": -0.37, "Pu": 1.61, "Te": -0.67}, "charges_of_unlike_sites_e": {"Te1": -0.55, "Te2": -0.73}, "mean_basin_volumes_Å3": {"Cs": 37.8, "Au": 26.3, "Pu": 21.6, "Te": 41.5}}, "structure": {"cell": {"a": 4.446, "b": 11.437, "c": 8.548, "beta": 104.63}, "sites": [["Cs", "2e", 0.2385, 0.25, 0.5004], ["Au", "2e", 0.5033, 0.25, 0.081], ["Pu", "2a", 0, 0, 0], ["Te", "2e", 0.9169, 0.25, 0.8743], ["Te", "4f", 0.3795, 0.5457, 0.7495]], "relaxed_in": "r²SCAN+rVV10", "starting_structure": "a calculated one from the Alexandria database"}, "ground_state": {"method": "r²SCAN+rVV10", "program": "our DFT code", "energy_above_hull_meV_per_atom": 0, "magnetic_order": "antiferromagnetic", "kind_of_order_is_decided_in_this_method": false}, "notes_on_the_results": {"notes": ["The remaining notes are on the crystal's structure and ground state.", "The crystal's relaxation began in space group Cmcm with 12 atoms in the primitive cell, and didn't keep that symmetry.", "The ground state's moments on plutonium are the spins alone, without the orbital moments that spin–orbit coupling brings. The real moments on plutonium, and their order, may be quite different, or they may vanish."]}, "run_times": {"this_property": ["Our DFT code, r²SCAN+rVV10 single point with Bader charges (24 atoms, 60 k-points, spin-polarised): 7.2 min on 16 vCPUs (Intel Xeon)."]}}